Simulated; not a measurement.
{"material": "amorphous Si₆₉Ge₃₁ oxide", "nominal_atomic_percent": {"Ge": 10.33, "O": 66.67, "Si": 23.0}, "how_its_cells_were_made": "The learned potential PET-MAD-S 1.6 cooled 6 melts of about 100 atoms (starting temperature 4000 to 4500 K) at 88 to 99 K/ps, with its pressure corrected to DFT's, to 45% of their starting temperature, and then to 300 K in a few ps. VASP, in r²SCAN+rVV10 without spin, then relaxed each glass's atoms and volume at 0 K. Springs kept the hot anions from pairing. So fast a quench leaves more disorder than a real glass has, and the composition may really crystallise or unmix.", "cell": "Number 3 of 6. One cell's values scatter about the glass's.", "atoms_in_the_cell": {"Ge": 10, "O": 66, "Si": 23}, "structure": {"method": "A learned potential's quench, last relaxed in r²SCAN+rVV10 by our DFT code.", "cubic_cell_side_angstrom": 11.645, "positions_angstrom": {"Ge": [[9.89, 0.11, 8.96], [10.02, 6.41, 4.34], [0.37, 9.61, 9.34], [2.95, 5.28, 5.96], [10.32, 2.64, 2.17], [10.34, 9.74, 4.39], [8.71, 0.41, 3.62], [3.22, 10.93, 9.43], [1.2, 4.1, 3.48], [6.96, 7.78, 7.3]], "O": [[5.62, 2.27, 6.73], [1.92, 10.06, 8.65], [9.74, 1.0, 2.35], [10.3, 5.97, 2.66], [1.21, 5.78, 3.01], [8.78, 0.86, 10.05], [10.16, 6.79, 10.77], [9.91, 3.17, 6.12], [8.98, 10.43, 8.26], [4.45, 2.61, 10.93], [0.26, 5.4, 0.6], [1.9, 4.18, 5.07], [11.25, 11.11, 9.84], [10.99, 8.71, 8.24], [11.64, 10.61, 3.66], [2.09, 3.27, 2.21], [6.88, 10.59, 10.26], [9.43, 5.19, 7.66], [4.49, 8.83, 4.07], [7.33, 3.62, 8.25], [3.3, 10.68, 11.17], [6.62, 8.38, 8.89], [4.96, 2.41, 4.23], [7.85, 5.79, 9.61], [7.12, 1.08, 3.45], [11.49, 2.52, 0.9], [10.95, 5.54, 5.54], [8.87, 3.49, 1.83], [3.11, 1.0, 9.24], [6.97, 5.06, 2.73], [4.64, 9.87, 1.67], [0.65, 8.6, 10.71], [6.39, 1.22, 8.98], [0.32, 7.81, 1.59], [5.65, 8.3, 6.29], [2.09, 1.86, 11.55], [4.83, 11.46, 3.71], [10.6, 8.04, 4.3], [5.74, 6.49, 4.42], [8.83, 10.3, 3.67], [8.34, 6.21, 4.71], [3.38, 6.91, 5.48], [8.05, 1.44, 6.98], [4.7, 10.25, 8.78], [9.62, 0.86, 5.04], [6.45, 3.64, 0.65], [2.4, 5.42, 7.61], [1.34, 0.83, 2.31], [10.38, 10.04, 6.09], [10.01, 4.44, 10.6], [11.23, 3.35, 3.53], [2.52, 10.3, 3.21], [0.76, 5.52, 9.69], [2.3, 3.43, 9.38], [5.08, 8.76, 10.95], [2.74, 8.38, 0.63], [10.51, 1.1, 7.65], [0.2, 4.04, 7.64], [6.8, 4.09, 5.13], [6.66, 1.17, 11.55], [5.03, 1.66, 1.79], [8.61, 8.22, 6.91], [6.91, 6.04, 7.24], [8.12, 5.65, 0.51], [0.87, 10.25, 1.14], [4.41, 4.39, 6.0]], "Si": [[4.8, 7.62, 5.08], [7.89, 5.11, 8.14], [7.62, 4.43, 1.43], [8.93, 5.69, 10.78], [10.57, 4.49, 6.74], [4.12, 10.11, 3.18], [11.25, 5.53, 10.78], [6.97, 5.47, 4.28], [5.6, 2.29, 0.4], [1.37, 2.1, 1.31], [1.44, 4.55, 8.57], [6.84, 2.16, 7.76], [3.96, 9.39, 0.29], [3.0, 2.25, 10.27], [5.5, 1.22, 3.28], [7.19, 0.52, 10.2], [1.15, 8.76, 0.59], [9.73, 9.3, 7.37], [5.43, 3.28, 5.5], [0.1, 6.28, 1.95], [1.16, 10.91, 2.59], [9.55, 1.64, 6.44], [5.82, 9.5, 9.7]]}}, "density": {"method": "The volume that VASP's r²SCAN+rVV10 gave after the learned potential's quench.", "known_error": "It was 4% from the measured density (root mean square) in 45 oxide glasses and dense films.", "g_per_cm3": 2.55}, "thermal_conductivity": {"method": "Calculated by the harmonic theory of Allen and Feldman, in r²SCAN+rVV10 without spin, by our plane-wave PAW DFT code. That relaxed the cell's atoms again at its volume, to 0.003 eV/Å, and found its force constants by perturbation theory, at 500 eV and Γ. They were interpolated to 4×4×4 wavevectors, with the long-ranged forces of the Born charges. A mode's diffusivity sums its couplings to the others by the heat flux, and we gave that sum's delta function a Gaussian's standard deviation of 1.4 meV, which is four spacings of the lower half of the modes. The modes have Bose–Einstein statistics, and the structure is frozen at every temperature. Anharmonicity, the long free paths of sound waves, any electrons' heat and a film's interfaces are left out.", "known_error": "It usually reads low, and it failed its check on films. For about 55 bulk oxide glasses at room temperature, it gave a median 0.8 of the measured value, and 0.65 to 1.1 for eight in ten. About a quarter of those were measured as diffusivities, which we multiplied by our own heat capacities. For 19 oxide and nitride films the median was 0.8 too, but that range was 0.5 to 1.6, and it predicted the changes between one laboratory's films no better than assuming none. In–Zn and In–Ga–Zn oxides read 0.45 to 0.75, and no oxide of Hf or Zr could be checked. Other temperatures are nearly unchecked, and the cold values can be much lower still, as Si₃N₄'s was at 100 K.", "at_300_k_w_per_m_k": 0.725, "along_x_y_and_z_at_300_k_w_per_m_k": [0.728, 0.69, 0.756], "by_temperature_w_per_m_k": {"100 K": 0.419, "150 K": 0.547, "200 K": 0.628, "250 K": 0.683, "300 K": 0.725, "400 K": 0.782, "500 K": 0.818, "600 K": 0.842}}, "dielectric_response": {"method": "Perturbation theory in r²SCAN+rVV10 by our DFT code, on a shifted 2×2×2 mesh, with the ions' part from the harmonic modes at Γ. One soft mode can dominate that part in a cell.", "known_error": "These weren't themselves checked against measurements. In 356 oxide cells both constants were a median 2% above those of a method in VASP, whose static constant erred by about 25% against measured oxides. That one was 1.6 to 1.8 times too high for five of nine films with much La or Zr, and only 0.4 to 0.6 of the four highest measured constants, those of Nb₂O₅, SrTa₂O₆, LaLuO₃ and a bismuth borate.", "electronic_dielectric_constant": 2.21, "static_dielectric_constant": 4.03, "mean_born_charges_e": {"Ge": 3.19, "O": -1.61, "Si": 3.23}}, "run_times": ["r²SCAN+rVV10 relaxation, perturbation theory with a field and Allen–Feldman sums in our DFT code (99 atoms): 535 s on 16 vCPUs (AMD EPYC)."]}